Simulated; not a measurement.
{"formula": "C30H34Co2N4O8", "space_group": "P-1", "property": "magnetic ground state among collinear orders", "method": {"name": "r²SCAN+rVV10", "program": "dft", "known_error": "On insulators without a U in our tests, it told rightly whether a magnet has a net moment or is an antiferromagnet in 124 of 135, missed measured ordered moments by 0.4 μB on average, and gave an order to 9 of 22 that really have none. Its competing phases and elements may have used any of our builds. Put on one zero, their energies agreed within 0.13 meV per atom in nine of ten, but about one magnetic run in fifty ended in another state."}, "notes": ["The moments are spins alone, and a site's is that within a sphere whose radius is about 0.4 of its atom's shortest bond.", "A label such as N2 counts that element's sites, in the structure's order.", "Without a U, the gap in r²SCAN+rVV10 of a compound with moments on an open d shell can be several times too narrow."], "caution": "Some of these results are doubtful; see the notes after them.", "structure": {"cell": {"a": 8.343, "b": 8.37, "c": 10.159, "alpha": 85, "beta": 79, "gamma": 82.57}, "sites": [["N", "2i", 0.2024, 0.3648, 0.1154], ["N", "2i", 0.2374, 0.6351, 0.7624], ["H", "2i", 0.0346, 0.845, 0.4899], ["H", "2i", 0.0557, 0.3175, 0.5501], ["H", "2i", 0.0575, 0.5299, 0.6999], ["H", "2i", 0.0951, 0.1724, 0.9616], ["H", "2i", 0.0864, -0.0279, 0.6766], ["H", "2i", 0.1161, 0.6913, 0.2183], ["H", "2i", 0.1479, 0.134, 0.7463], ["H", "2i", 0.1969, 0.8787, 0.0135], ["H", "2i", 0.2033, 0.8557, 0.2554], ["H", "2i", 0.2306, 0.4369, 0.1805], ["H", "2i", 0.2847, 0.0316, 0.4608], ["H", "2i", 0.2779, 0.3537, 0.9072], ["H", "2i", 0.382, -0.0136, 0.6], ["H", "2i", 0.4055, 0.7486, 0.8334], ["H", "2i", 0.3625, 0.1119, 0.2158], ["H", "2i", 0.4214, 0.4079, -0.0052], ["H", "2i", 0.4796, 0.1612, 0.7871], ["Co", "2i", 0.4301, 0.5371, 0.6257], ["C", "2i", -0.0019, 0.7925, 0.4068], ["C", "2i", 0.002, 0.228, 0.0388], ["C", "2i", 0.0455, 0.3291, 0.1268], ["C", "2i", 0.0817, 0.6069, 0.7729], ["C", "2i", 0.1297, 0.0911, 0.6521], ["C", "2i", 0.1602, 0.8009, 0.9475], ["C", "2i", 0.1487, 0.7471, 0.3016], ["C", "2i", 0.2776, 0.7297, 0.8479], ["C", "2i", 0.2945, 0.0753, 0.5571], ["C", "2i", 0.284, 0.6385, 0.3547], ["C", "2i", 0.3278, 0.326, 0], ["C", "2i", 0.3691, 0.2328, 0.5308], ["C", "2i", 0.4109, 0.1544, 0.0014], ["C", "2i", 0.4213, 0.062, 0.121], ["C", "2i", 0.4895, 0.0902, 0.8804], ["O", "2i", 0.2861, 0.6339, 0.4781], ["O", "2i", 0.3423, 0.3271, 0.6256], ["O", "2i", 0.392, 0.5598, 0.2703], ["O", "2i", 0.456, 0.2618, 0.4174]], "relaxed_in": "r²SCAN+rVV10", "starting_structure": "a measured one from the Crystallography Open Database"}, "values": {"magnetic_order": "ferromagnetic", "kind_of_order_is_decided_in_this_method": false, "net_moment_μB_per_formula_unit": 3.0, "magnetisation_T": 0.1, "site_moments_μB": {"N2": 0.04, "Co": 2.52, "O1": 0.04, "O2": 0.04, "O3": 0.04, "O4": 0.04}, "list_of_orders": [{"order": "spins opposed in none of the Co–Co pairs at 2.69 Å, none at 7.87 Å, all at 8.10 Å and all at 8.18 Å", "energy_meV_per_magnetic_atom": 0.0}, {"order": "spins opposed in none of the Co–Co pairs at 2.69 Å, all at 7.87 Å, all at 8.10 Å and none at 8.18 Å", "energy_meV_per_magnetic_atom": 0.0}, {"order": "spins opposed in none of the Co–Co pairs at 2.69 Å, all at 7.87 Å, all at 8.10 Å and all at 8.18 Å", "energy_meV_per_magnetic_atom": 0.0}, {"order": "spins opposed in none of the Co–Co pairs at 2.69 Å, all at 7.87 Å, none at 8.10 Å and all at 8.18 Å", "energy_meV_per_magnetic_atom": 0.0}, {"order": "parallel spins", "energy_meV_per_magnetic_atom": 0}, {"order": "spins opposed in all of the Co–Co pairs at 2.69 Å, none at 7.87 Å, all at 8.10 Å and none at 8.18 Å", "energy_meV_per_magnetic_atom": 9.2}]}, "ground_state": {"method": "r²SCAN+rVV10", "program": "dft", "energy_above_hull_meV_per_atom": 143}, "notes_on_the_results": {"notes": ["The formula unit of a net moment is C15H17CoN2O4.", "By their coarse meshes of k-points, the list's energies can be several meV off.", "The magnetic order is undecided, since the lowest states are too close to rank with confidence. One of them has opposed spins and no net moment, and the values are for another.", "This is the lowest state found from 17 collinear starts. The list's distances and energies, per Co, are from rougher runs with fewer k-points, on the structure relaxed from parallel spins. With the full k-points, and relaxed only where that promised a gain, the best other state lies within 0.1 meV per Co of it. The list leaves out further states, from 0.0 up."]}}